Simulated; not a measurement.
{"formula": "MnCoGe", "space_group": "P3m1", "property": "magnetic ground state among collinear orders", "method": {"name": "r²SCAN", "program": "dft", "known_error": "On metals of V to Ni other than oxides and halides in our tests, it told rightly whether a magnet has a net moment or is an antiferromagnet in 82 of 96, made strong magnets' net moments 14% too large on average, and gave moments to 13 of 22 that have no magnetic order."}, "notes": ["The moments are spins alone, and a site's is that within a sphere whose radius is about 0.4 of its atom's shortest bond.", "A label such as Mn1 counts that element's sites, in the structure's order.", "r²SCAN puts the magnetic metals Cr, Fe and Co too low in energy beside many of their compounds, so one that has been made can seem unstable, most of all where that element is among its competing phases.", "r²SCAN can give a metal moments that are too large, or that the real one lacks, and can choose the wrong order.", "r²SCAN's large moments on Mn made several metals' volumes over 5% too large in our tests."], "caution": "Some of these results are doubtful; see the notes after them.", "structure": {"cell": {"a": 4.05, "c": 5.414}, "sites": [["Mn", "1a", 0, 0, 0], ["Mn", "1a", 0, 0, 0.4982], ["Co", "1b", "1/3", "2/3", 0.2178], ["Co", "1c", "2/3", "1/3", 0.7159], ["Ge", "1b", "1/3", "2/3", 0.7556], ["Ge", "1c", "2/3", "1/3", 0.26]], "relaxed_in": "r²SCAN", "starting_structure": "a calculated one from the Materials Project"}, "values": {"magnetic_order": "antiferromagnetic", "kind_of_order_is_decided_in_this_method": false, "net_moment_μB_per_formula_unit": 0.0, "site_moments_μB": {"Mn1": [3.54, -3.54], "Mn2": [3.54, -3.54], "Co1": [1.04, -1.04], "Co2": [0.91, -0.91], "Ge2": [0.09, -0.09]}, "list_of_orders": [{"order": "parallel spins", "energy_meV_per_magnetic_atom": 0}, {"order": "the ground state's order (spins opposed in half of the Mn–Mn pairs at 2.67 Å and none at 4.07 Å)", "energy_meV_per_magnetic_atom": 18.3}, {"order": "spins opposed in none of the Mn–Mn pairs at 2.67 Å and 1/3 at 4.07 Å", "energy_meV_per_magnetic_atom": 24}, {"order": "spins opposed in none of the Mn–Mn pairs at 2.67 Å and 2/3 at 4.07 Å", "energy_meV_per_magnetic_atom": 57}, {"order": "spins opposed in all of the Mn–Mn pairs at 2.67 Å and none at 4.07 Å", "energy_meV_per_magnetic_atom": 59}]}, "measured": ["The measured net moment is 2.78 μB per formula unit, for the crystal whose published structure has space group P6_3/mmc (quoted by Kalliecharan et al., arXiv:1910.00124, 2019).", "A measured moment includes the orbital part, which a calculation without spin–orbit coupling leaves out.", "Measured on MnCoGe (orthorhombic TiNiSi-type, Pnma): saturation moment per atom 1.287 μB (literature measurement)."], "ground_state": {"method": "r²SCAN", "program": "dft", "energy_above_hull_meV_per_atom": 66}, "notes_on_the_results": {"notes": ["By their coarse meshes of k-points, the list's energies can be several meV off.", "The crystal's structure is within 0.1 Å of space group P6_3mc.", "The crystal's relaxation began in space group P6_3/mmc with 6 atoms in the primitive cell, and didn't keep that symmetry.", "The crystal lies 66 meV per atom above another structure of this formula, one built by analogy with a form of MnRhGe, in space group Ima2.", "Another structure of this formula, one from the Materials Project in space group Pnma, lies 45 meV per atom below the crystal.", "The magnetic order is undecided, since the lowest states are too close to rank with confidence. One of them has a net moment of 4.3 μB per formula unit, and the values are for another. Spins are parallel out to 2.70 Å, and opposed in all of the Mn1–Mn2 pairs at 2.72 Å and in none of the Co1–Mn2 pairs at 2.79 Å.", "This is the lowest state found from ten collinear starts. The list's distances and energies, per Mn or Co atom, are from rougher runs with fewer k-points, on the structure relaxed from parallel spins. With the two compared states relaxed and with the full k-points, this state lies 1.3 meV per Mn or Co atom below parallel spins. The list leaves out further states, from +112 up.", "This order ends lower than in the list, after a relaxation that strains the crystal by up to 1.4% and shifts atoms by up to 0.14 Å."]}}